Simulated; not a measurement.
{"formula": "Y2Ag2SeS3", "space_group": "Cm", "property": "spin–orbit splittings at the band edges", "method": {"name": "r²SCAN with spin–orbit coupling", "program": "dft", "known_error": "In our tests on 11 semiconductors with no atom heavier than tellurium, r²SCAN's split-off energies were typically 5% under the measured ones (in Carrier and Wei, arXiv:cond-mat/0403409), while its gaps are usually too narrow, and its spin splittings have had only one test against measurement (Sakano et al., arXiv:1205.3005)."}, "notes": ["The bands, and so the gap, were made self-consistent with spin–orbit coupling, with no atom moved.", "The remaining notes are on the crystal's structure and ground state.", "r²SCAN puts Cu's and Ag's filled d levels too high, so such a compound's gap is typically 0.6 to 1.1 eV too narrow, and can close."], "values": {"r²SCAN_gap_without_the_coupling_eV": 1.48, "r²SCAN_gap_with_the_coupling_eV": 1.47, "valence_top_at": "Γ", "conduction_bottom_at": "Γ", "valence_spin_splitting_meV": 0, "valence_spin_splitting_coefficient_α_eV_Å": 0.07, "conduction_spin_splitting_meV": 0, "conduction_spin_splitting_coefficient_α_eV_Å": 0.06}, "structure": {"cell": {"a": 9.465, "b": 9.226, "c": 4.135, "beta": 90.85}, "sites": [["Ag", "4b", 0, 0.2493, 0], ["Y", "2a", 0.2401, 0, 0.7917], ["Y", "2a", 0.7544, 0, 0.2519], ["Se", "2a", 0.4501, 0, 0.3001], ["S", "2a", 0.0468, 0, 0.2802], ["S", "4b", 0.2482, 0.3004, 0.7555]], "relaxed_in": "r²SCAN", "starting_structure": "a calculated one from the Open Quantum Materials Database"}, "ground_state": {"method": "r²SCAN", "program": "dft", "energy_above_hull_meV_per_atom": 27, "magnetic_order": "none"}, "notes_on_the_results": {"notes": ["Without the coupling, neither edge is a threefold level that lies clear of the other bands, so no split-off energy is given.", "Spins at the valence edge: the band's two branches lie within 1 meV of each other. Near Γ they part by 2αk, with a linear coefficient α of 0.07 eV Å along [0 1 0], under 0.05 along [3 0 1], and next to nothing at right angles to both. The spins mix Rashba's pattern with Dresselhaus's. Their component along any one axis makes up at most 82% of their squared length, with each direction of k weighted by its splitting squared. Rashba's pattern makes up 17% of the spins' squared length, with the same weights.", "Spins at the conduction edge: the band's two branches lie within 1 meV of each other. Near Γ they part by 2αk, with a linear coefficient α of 0.06 eV Å roughly along [2 0 3], under 0.05 along [0 1 0], and next to nothing at right angles to both. The spins circle round the point at right angles to k, in Rashba's pattern. Their component along any one axis makes up at most 71% of their squared length, with each direction of k weighted by its splitting squared. Rashba's pattern makes up 95% of the spins' squared length, with the same weights."]}, "run_times": {"this_property": ["r²SCAN+SOC single point with band energies (8 atoms, 48 k-points, with a search for the band edges over many further k-points): 25 s on 16 vCPUs (AMD EPYC)."]}}